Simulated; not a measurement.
{"formula": "Pb5Ga3F19", "space_group": "I4cm", "property": "refractive index and optical absorption", "method": {"name": "r²SCAN by independent particles, moved to HSE06's gap, without excitons, local fields, phonons or spin–orbit coupling", "program": "dft", "known_error": "In our tests on 54 crystals with direct gaps over 1.2 eV, it missed the refractive index measured below the gap by 3% on average, while Abbe numbers were about a quarter too high, and absorption near the edge was often only half the measured."}, "notes": ["If p, d or f levels of Pb form a band edge, spin–orbit coupling mixes them, which can brighten a weak or forbidden transition, though not one that parity forbids, and can shrink the spread between polarisations.", "The onsets share the error of HSE06's gap. In our tests on ten halides of Tl or Pb, HSE06 without spin–orbit coupling missed the measured gap by 0.3 eV on average, either way.", "In our tests on five halides of Tl or Pb, HSE06's gap with the coupling was 0.4 to 1.0 eV narrower than the measured one.", "Coordinates of k are in the reciprocal axes of the conventional cell.", "The remaining notes are on the crystal's structure and ground state.", "Without spin–orbit coupling, the gap in r²SCAN of a halide of Tl or Pb is typically about 10% too narrow.", "With spin–orbit coupling a gap in r²SCAN is usually too narrow, so it needn't be nearer the real one than the gap without."], "caution": "Some of these results are doubtful; see the notes after them.", "values": {"refractive_index_at_long_wavelengths": 1.68, "electronic_permittivity": 2.83, "refractive_index_at_589_nm": 1.7, "refractive_index_at_589_nm_by_polarisation": {"across c": 1.71, "along c": 1.69}, "birefringence_at_long_wavelengths": 0.02, "birefringence_at_589_nm": 0.021, "abbe_number": 47, "onset_of_direct_absorption_at_1_per_μm_eV": 6.47, "onset_above_band_gap_eV": 0.24, "onset_of_direct_absorption_at_10_per_μm_eV": 7.02, "direct_absorption_at_589_nm_per_μm": 0, "efficiency_of_an_ideal_solar_cell_0.5_μm_thick_by_direct_absorption_percent": 0.0}, "structure": {"cell": {"a": 14.256, "c": 7.688}, "sites": [["Pb", "4b", 0.5, 0, 0], ["Pb", "16d", 0.0742, 0.2237, 0.1002], ["Ga", "4a", 0, 0, 0.4361], ["Ga", "8c", 0.1601, 0.6601, 0.1503], ["F", "4a", 0, 0, 0.1902], ["F", "8c", 0.0748, 0.5748, 0.2502], ["F", "8c", 0.1185, 0.6185, 0.6112], ["F", "8c", 0.2459, 0.7459, 0.0623], ["F", "16d", 0.054, 0.1195, 0.4466], ["F", "16d", 0.0612, 0.3101, 0.4907], ["F", "16d", 0.1099, 0.2453, 0.7996]], "relaxed_in": "r²SCAN", "starting_structure": "a calculated one from the Materials Project"}, "ground_state": {"method": "r²SCAN", "program": "dft", "energy_above_hull_meV_per_atom": 0, "magnetic_order": "none"}, "notes_on_the_results": {"notes": ["Every transition is moved up by 0.89 eV, which makes the least direct gap 6.36 eV, as in HSE06. The band gap in HSE06 is 6.23 eV, and without phonons nothing is absorbed between the two.", "The transition across r²SCAN's least direct gap, at a point near k = (0, 0, 0.33), is weak: its Kane energy 2|p|²/m is 0.11 eV, as a mean over polarisations (0.00 across c and 0.33 along c). The first transition at that point whose mean Kane energy is 1 eV or more lies 0.74 eV higher.", "Some polarisation reaches 1 per μm at 6.38 eV, and at 6.51 eV all of them do, a spread of 0.13 eV. By axis, it is first reached at 6.51 eV across c and 6.38 eV along c.", "Up to 13 eV, the mean ε₂, smoothed by 0.1 eV, has peaks of 3.7 at 7.5 eV and 4.7 at 9.1 eV.", "Spin–orbit coupling, which is left out, narrows the least direct gap by 0.47 eV, and may move the onsets by as much.", "The remaining notes are on the crystal's structure and ground state.", "The ground state's band edges weren't searched for again with spin–orbit coupling, so its gap with that may be too wide."]}, "run_times": {"this_property": ["HSE06 single point with band energies (54 atoms, 3×3×3 k-mesh, bands at 3 k-points): 2.0 min on 32 vCPUs (Intel Xeon).", "r²SCAN single point with independent-particle optics (54 atoms, 24 k-points, 407 bands, k·p interpolation between the k-points): 8.0 min on 4 vCPUs (Intel Xeon).", "r²SCAN single point with independent-particle optics (54 atoms, 24 k-points, 1 k-point for the optics, 103 empty bands): 34 s on 16 vCPUs (AMD EPYC).", "Together these used 1.8 vCPU-hours."]}}